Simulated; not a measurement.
{"formula": "ScFe4Al", "space_group": "F-43m", "property": "magnetic moments under pressure", "method": {"name": "r²SCAN, from cells of slightly less and more volume with the shape and atoms relaxed, at 0 K", "program": "dft", "known_error": "In our tests of r²SCAN on three strongly magnetic metals, the net moment's fall with pressure was within 12% of the measured one in two of them, but three times too small in YFe₂, and in 29 crystals whose d ln m/d ln V was 1 or more, another meta-GGA found no magnetic order in half, and typically differed by a factor of two in the rest."}, "notes": ["The remaining notes are on the crystal's structure and ground state.", "r²SCAN puts the magnetic metals Cr, Fe and Co too low in energy beside many of their compounds, so one that has been made can seem unstable, most of all where that element is among its competing phases.", "r²SCAN can give a metal moments that are too large, or that the real one lacks, and can choose the wrong order."], "values": {"log_moment_slope_with_log_volume": 1.28, "hydrostatic_bulk_modulus_GPa": 103}, "structure": {"cell": {"a": 6.909}, "sites": [["Sc", "4a", 0, 0, 0], ["Fe", "16e", 0.6251, 0.6251, 0.6251], ["Al", "4c", 0.25, 0.25, 0.25]], "relaxed_in": "r²SCAN", "starting_structure": "a calculated one from the Alexandria database"}, "ground_state": {"method": "r²SCAN", "program": "dft", "energy_above_hull_meV_per_atom": 68, "magnetic_order": "ferromagnetic"}, "notes_on_the_results": {"notes": ["With 2% less and more volume (steps of 0.02 in ln V), and the shape and atoms relaxed, in the same magnetic order, the pressure changes by +2.03 and −2.10 GPa, which is a bulk modulus of 103 GPa.", "The integral of the spin density's size, which is 1.90 μB per atom, changes by −2.80% when squeezed and by +2.32% when stretched, so d ln m/d ln V is 1.28. The net moment changes by −0.283 and +0.211 μB per formula unit."]}, "run_times": {"this_property": ["r²SCAN relaxation in a fixed cell, 3 runs (6 atoms, 10×10×10 k-mesh, spin-polarised, 3 steps): 9 to 20 s each on 16 vCPUs, summing to 43 s."]}}